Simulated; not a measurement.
{"formula": "MgSe", "space_group": "P6_3mc", "property": "second-order optical susceptibility", "method": {"name": "r²SCAN perturbation theory to third order, for the electrons at low frequency with the ions held, on the structure from r²SCAN+rVV10", "program": "The DFT code, with our own scripts for the figures over directions", "known_error": "In our tests on 17 crystals with gaps over 1.5 eV in r²SCAN, a main entry was typically 15% from the one measured with infrared light and at worst 3 times it, in NaNO₂, and small entries were far rougher."}, "notes": ["The response has local fields but no excitons, and keeps r²SCAN's own gap, which is about 3.4 eV on its k-mesh, though a mesh can miss the band edges.", "d is half of χ⁽²⁾, in Voigt's notation with x along a and z along c. Symmetry, and Kleinman's at low frequency, gives the entries that aren't listed, and all change sign in the inverted crystal.", "A powder's d is Kurtz and Perry's root mean square over orientations, which ignores phase matching. The largest d is a size, without its sign.", "Miller's ratio is the powder's d over the cube of the mean linear susceptibility.", "The remaining notes are on the crystal's structure and ground state.", "A real form can lie above another if it is made at high pressure or temperature. DFT can also misrank two forms, as r²SCAN puts rutile above anatase, and hcp Co above bcc.", "The gap in r²SCAN+rVV10 is typically 20 to 30% too narrow, by our tests."], "caution": "Some of these results are doubtful; see the notes after them.", "values": {"powder_d_pm_per_V": 1.44, "largest_d_with_pump_and_harmonic_polarised_alike_pm_per_V": 1.55, "light_polarised_for_that_d": "at θ = 59° from z, at any φ", "d_pm_per_V": {"d31": -1.53, "d33": 1.35}, "refractive_indices_for_light_polarised": {"across c": 2.05, "along c": 2.074}, "miller_ratio_pm_per_V": 0.042}, "measured": ["Measured on MgSe (phase not stated): refractive index 2.44 (at 589 nm).", "Measured on MgSe (phase not stated): refractive index 2.48 (at 589 nm).", "Measured on MgSe (rock salt, Fm-3m): refractive index 2.44 (at 589 nm)."], "structure": {"cell": {"a": 4.208, "c": 6.791}, "sites": [["Mg", "2b", "1/3", "2/3", 0], ["Se", "2b", "1/3", "2/3", 0.3787]], "relaxed_in": "r²SCAN+rVV10", "starting_structure": "a calculated one from the Materials Project"}, "ground_state": {"method": "r²SCAN+rVV10", "program": "dft", "energy_above_hull_meV_per_atom": 19, "magnetic_order": "none"}, "notes_on_the_results": {"notes": ["The k-points, the basis and the real-space grids leave an error of up to about 6% of the largest entry of χ⁽²⁾. That is the program's own bound, whose part from the k-points was 2 to 25 times the true error in our tests.", "The remaining notes are on the crystal's structure and ground state.", "The crystal lies 19 meV per atom above another structure of this formula, a measured one (COD 9008673) in space group Fm-3m."]}, "run_times": {"this_property": ["r²SCAN DFPT Raman tensors and χ⁽²⁾ with their ground state, 2 runs (4 atoms, 48 k-points, 600-point k-mesh for the field's response in a reduced basis): 2.2 to 5.3 min each on 16 vCPUs."]}}